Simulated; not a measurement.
{"fragment": "I", "formula": "I", "covered_by": "PF3*, 5 in the cell, or 4.0 a nm²", "face": "tetragonal MoSi₂(112)", "about": "Part of a network of reactions for the thermal atomic layer deposition of MoSi2 on itself. The slab was cut from the crystal at rev-vdW-DF2's lattice (a = 3.215, c = 7.867 Å), and is 8.3 Å thick, with its lowest 57% of atoms held and Si outermost. In rev-vdW-DF2 it had the lowest surface energy of 19 endings of 9 low-index faces that aren't polar, each in its smallest cell, at chemical potentials midway between those of the film's equilibria with its two neighbouring solids. In rev-vdW-DF2's tests of this slab with Cl, CO and an adatom, a finer k-mesh than the energies' moved an energy of adsorption by up to 0.02 eV (1.8%), a wider cell (where the site was the same) by 0.03 eV (2.3%), and more held layers by 0.09 eV (7.4%), where the percentages are of those energies' mean size. Its outer atoms shift off their symmetric places, in patterns that lie within 0.02 eV a cell of one another. The film is taken to be this form of the crystal, though it may grow in another, or be amorphous.", "method": "Plane-wave PAW DFT in our DFT code. rev-vdW-DF2 made the structures and vibrations, from starts that learned potentials proposed, and r²SCAN+rVV10, optB88-vdW and RPBE are single points on those structures. optB88-vdW is close kin to rev-vdW-DF2, so their agreement shows little. RPBE has no dispersion, so it binds large fragments too weakly, to the slab and to each other. A star marks what is adsorbed. Energies are electronic, with no zero-point energy unless they say so. PET-MAD ran with D3 dispersion. The slab is Mo24Si60, with its lowest 48 atoms held, in a cell of 1.24 nm² by 25 Å, with a dipole correction. Its k-mesh is 2×2 shifted for structures and 3×3 for energies, which are extrapolated from a Gaussian smearing of 0.2 eV. Each energy had a search for lower electronic states. rev-vdW-DF2's also tested for a magnet, and the other methods have spin only where it found one. In a bond or a structure the slab's atoms are marked (s) and the layer's (l), and z is from the slab's highest atom under the layer alone. Atoms count as bonded within 1.22 times the sum of their covalent radii plus 0.1 Å, and hollows of different stacking aren't told apart. Wavenumbers are with the slab held still, so by the reduced mass the stretch of a bond to one of its atoms is too low, by up to about half where that atom is much the lighter. The layer is held still too, so the stretch of a heavy atom's bond to one of its light atoms can be several times too low. The layer's copies are spectators, and whatever the equation names is added to them. Every structure has that same count, which stay whole on the slab but are arranged anew, and its energy is taken against the layer alone, as its own search arranged it, which needn't be the lowest way. What is added can squeeze the spectators into the rest of a small cell, which can cost more than on a wide face at this coverage. Only a metal atom that is added, bare or in a complex, may bond to spectators, and not if one of its ligands is their like. Any other bond to one counts as another species, and so as another step. Whether such a layer would form, or last at a process's temperature, isn't tested here.", "the_layer_alone_in_rev-vdW-DF2": {"copies_by_their_bonds": {"P to 1 Si": 3, "P to 1 Mo and 1 Si": 2}}, "known_errors": ["Against 9 binding energies of H, O and small molecules on Ru, Rh and Ir, derived from measurements, the mean absolute error was 0.33 eV (29% of the mean size) in rev-vdW-DF2, 0.49 (43%) in r²SCAN+rVV10, 0.33 (29%) in optB88-vdW and 0.29 (25%) in RPBE. In rev-vdW-DF2, all of them were too strong. RPBE's error is mostly that of NH₃ and two alkanes, which it binds too weakly or not at all. In rev-vdW-DF2, 7 differences between them of over 0.2 eV (0.61 on average) were 25% off, and 100% had the right sign. So rev-vdW-DF2 missed our pass mark (0.2 eV and 25%, with differences under 50% off and 85% right in sign). Trends between faces are barely tested. No measured case had a halogen, a precursor or a large ligand, or was on Mo or a compound.", "That check is of clean faces. Among spectators only two values were checked, water's binding among O on Ru and CO's barrier to burning among O on Rh (with 0.44 of a layer, against the measured 0.5), and the mean absolute error was 0.18 eV (20% of the mean size) in rev-vdW-DF2, 0.33 (37%) in r²SCAN+rVV10, 0.18 (21%) in optB88-vdW and 0.27 (30%) in RPBE. These are too few for a pass.", "A lower arrangement may exist. A fragment that is no step's reactant has seldom had such a start.", "Of 161 random states and tops on covered faces, a search twice as long from another seed found one lower by over 0.1 eV for 29 (18%), by 1.12 eV at most, and only a higher one for 25. It found one for 1 of the 2 that had none.", "In 14 random cases with no spin in the narrower cells, VASP's r²SCAN+rVV10 gave the saddles' heights over their two ends within 0.008 eV of this program's on average (1.0% of their mean size), and 0.04 eV at worst."], "search": "The learned potential PET-MAD relaxed 62 starts, and then 32 changes to the lowest. Some were set aside, as a spectator broke up (13 starts); a spectator rose out of contact with the slab (9 starts); two spectators came within bonding distance (2 starts). Another learned potential relaxed the lowest again. DFT relaxed 5 of the proposed structures.", "reaction": "I(g) → I*", "its_energy_eV": {"covered": {"rev-vdW-DF2": -2.78, "r²SCAN+rVV10": -2.79, "optB88-vdW": -2.88, "RPBE": -2.15, "range": "0.73 eV, 28% of their mean size (0.10 eV without RPBE)", "signs": "agree"}, "clean": {"rev-vdW-DF2": -2.72, "r²SCAN+rVV10": -2.79, "optB88-vdW": -2.73, "RPBE": -2.32}}, "rise_from_the_clean_face_eV": {"rev-vdW-DF2": -0.06, "r²SCAN+rVV10": 0.01, "optB88-vdW": -0.15, "RPBE": 0.17, "range": "0.32 eV, of values near zero (0.16 eV without RPBE)", "signs": "differ, but only by RPBE's"}, "in_rev-vdW-DF2": {"bonded": "I to 1 Si", "bonded_on_the_clean_face": "I to 1 Si", "bonds_to_the_slab_Å": {"I1–Si(s)": [2.55]}, "bader_charge_e": -0.45, "work_function_eV": {"the_layer_alone": 4.22, "with_it": 4.49}, "to_the_nearest_spectators_Å": ["I1–F(l) 3.68", "I1–F(l) 4.27", "I1–P(l) 4.40"], "structure_Å": "I1 0.00 0.00 2.44; Si(s) -0.12 -0.13 -0.10; F(l) -1.77 -3.23 2.65; F(l) 4.27 -0.13 2.58; P(l) -3.57 2.55 2.09"}, "notes_on_the_results": {"doubts": ["In rev-vdW-DF2 3 of 5 starts of I* didn't stay as they were. The lowest of those bonded to a spectator, or changed or pushed off one, 0.33 eV above the given state."]}, "run_times": ["a search for a fragment's layers with the learned potential PET-MAD (112 atoms): 2,084 s on 16 vCPUs (AMD EPYC).", "anneals by molecular dynamics, and relaxations with a learned potential, and not DFT (104 atoms): 115 s on one shared H100.", "relaxations with a learned potential, and not DFT, 2 runs (104 to 105 atoms): 2 s each on one shared H100.", "rev-vdW-DF2 relaxation of a slab in our DFT code, 10 runs (104 to 105 atoms): 165 to 484 s each on 16 vCPUs (AMD EPYC, Intel Xeon).", "rev-vdW-DF2 single point on a slab in our DFT code, with a search for lower electronic states, 5 runs (104 to 105 atoms): 20 to 685 s each on 16 vCPUs (AMD EPYC, Intel Xeon).", "a search for a fragment's poses with the learned potential PET-MAD (85 atoms): 69 s on 16 vCPUs (AMD EPYC).", "a search for a fragment's poses among spectators with the learned potential PET-MAD (105 atoms): 764 s on 16 vCPUs (Intel Xeon).", "r²SCAN+rVV10 single point on a slab in our DFT code, with a search for lower electronic states, 3 runs (104 to 105 atoms): 113 to 272 s each on 16 vCPUs (AMD EPYC, Intel Xeon).", "optB88-vdW single point on a slab in our DFT code, with a search for lower electronic states, 3 runs (104 to 105 atoms): 54 to 99 s each on 16 vCPUs (AMD EPYC, Intel Xeon).", "RPBE single point on a slab in our DFT code, with a search for lower electronic states, 3 runs (104 to 105 atoms): 51 to 57 s each on 16 vCPUs (AMD EPYC, Intel Xeon).", "rev-vdW-DF2 force constants of an adsorbate by finite differences in our DFT code (105 atoms): 96 s on 16 vCPUs (AMD EPYC)."]}